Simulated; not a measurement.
{"formula": "PuPdIn", "space_group": "P6_3/mmc", "property": "plasma frequency and Fermi velocity", "method": {"name": "r²SCAN", "program": "The DFT code and BoltzTraP2 26.3.1", "known_error": "In our tests on 28 metals, its plasma frequencies missed the measured ones by 13% in the median and were mostly too high, most of all in the magnets Fe and FeSn, at 1.7 and 2.6 times the measured."}, "notes": ["BoltzTraP2 interpolated the bands from 6897 irreducible k-points. The sums over the Fermi surface are at 300 K, without spin–orbit coupling, averaged over magnetic domains. The plasma frequency is Drude's, unscreened. All electrons are taken to have one mean free path λ, which isn't calculated. Correlations that make electrons heavier are left out.", "In reality an actinide's 5f bands are much changed by spin–orbit coupling and by correlation, which are left out, so these figures are only a rough guide wherever those bands reach the Fermi level.", "These are the figures of the magnetic order that is given, and can change much with that order.", "The remaining notes are on the crystal's structure and ground state.", "A partly filled 5f shell has several states in r²SCAN, and a calculation can end in one that is up to 0.1 eV per atom above the lowest, with another gap and another ranking of the magnetic orders. In our tests, r²SCAN's volumes for metals with moments on plutonium ran from 6% too small to 10% too large.", "The ground state's moments on plutonium are the spins alone, without the orbital moments that spin–orbit coupling brings. The real moments on plutonium, and their order, may be quite different, and in many such metals they vanish.", "DFT can miss strong correlation in the 5f bands of plutonium, so the real states at the Fermi level may be quite different.", "r²SCAN can give a metal moments that are too large, or that the real one lacks, and can choose the wrong order."], "caution": "The crystal's structure or ground state is in some doubt; see the notes after the results.", "structure": {"cell": {"a": 4.994, "c": 5.86}, "sites": [["Pu", "2a", 0, 0, 0], ["Pd", "2c", "1/3", "2/3", 0.25], ["In", "2d", "1/3", "2/3", 0.75]], "relaxed_in": "r²SCAN", "starting_structure": "a calculated one from the Alexandria database"}, "values": {"plasma_frequency_eV": 2.87, "rms_fermi_velocity_1e5_m_per_s": 2.83, "resistivity_times_mean_free_path_1e-16_ohm_m2": 19.0, "lowest_plasma_frequency_eV": 2.72, "highest_plasma_frequency_eV": 3.15, "resistivity_times_mean_free_path_along_best_axis_1e-16_ohm_m2": 16.0, "resistivity_times_mean_free_path_along_worst_axis_1e-16_ohm_m2": 20.9}, "ground_state": {"method": "r²SCAN", "program": "dft", "energy_above_hull_meV_per_atom": 38, "magnetic_order": "antiferromagnetic"}, "notes_on_the_results": {"notes": ["The plasma frequency is 2.72 eV in the ab plane and 3.15 along c, with a root mean square of 2.87. On their own k-mesh, these sums have 0.83 states per eV and atom at the Fermi level.", "The resistivity times λ is 20.9 × 10⁻¹⁶ Ω m² in the ab plane and 16.0 along c, with a harmonic mean of 19.0.", "The remaining notes are on the crystal's structure and ground state.", "The crystal lies 38 meV per atom above another structure of this formula, one built by analogy with a form of CePdIn, in space group P-62m.", "In its magnetic order, a distortion strains the crystal by up to 0.3%, which is averaged out in the structure that is given."]}, "run_times": {"this_property": ["r²SCAN single point with band energies, 33 runs (12 atoms, 450 k-points, spin-polarised): from 63 s (bands at 60 k-points) to 4.6 min (bands at 431 k-points) on 16 vCPUs (Intel Xeon), summing to 88 min.", "BoltzTraP2, band interpolation and Boltzmann transport, 5 runs (12 atoms, 24 bands): from 7 s (60 irreducible k-points) to 59 s (2,488 irreducible k-points) on 4 vCPUs (AMD EPYC), summing to 93 s.", "BoltzTraP2, band interpolation and Boltzmann transport (12 atoms, 24 bands, 6,897 irreducible k-points): 3.5 min on 32 vCPUs (AMD EPYC).", "Together these used 25 vCPU-hours."]}}